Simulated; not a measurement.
{"material": "Ge/GaP₀.₅₆₂₅Sb₀.₄₃₇₅ on GaAs(110)", "family": "junctions between semiconductors of different families", "design": {"substrate": "GaAs", "face": "110", "first": "Ge", "second": "GaP0.5625Sb0.4375"}, "junction": "Ge/GaP₀.₅₆₂₅Sb₀.₄₃₇₅ on GaAs(110)", "substrate": "GaAs", "face": "110", "method": "VASP 6.6.1. Each layer is strained to the substrate's lattice and relaxed in r²SCAN+rVV10. Its band edges are HSE06's, plus the shift that spin–orbit coupling gives the valence edge in r²SCAN. A superlattice of the two, relaxed in r²SCAN, lines them up. An alloy's conduction edge is the centre of its lowest unfolded valley. In the second layer, high levels have a lower weight in that centre, which falls to nothing between 1.2 and 1.6 eV above the mean energy of the lower half of the valley's weight. In the second layer, the small cell gives only each valley's mean over its equivalent points, which is split as the same strain splits it in the parent crystals, by their HSE06 runs. A parent with no gap, or with no run under this sign of strain, takes a similar crystal's splitting. An alloy's valence edge comes from the centre of its cell's three top levels, split again by the standard three-band formula, with its parents' calculated splitting under this strain and the cell's own strength of spin–orbit coupling.", "check_against_measurements": {"summary": "Against 14 measured junctions between families, the barrier for holes missed by 0.38 eV on average and by up to 0.75. Ten have germanium or its tin alloy as one side, six of them from one laboratory, and all ten steps came out too large in size. Only two join a III–V to a II–VI, and both came out about 0.2 eV too small. The other two, with silicon and copper chloride, came out 0.6 eV too small, and silicon-rich layers were left out of these rules after that was seen. Ten were measured on (001), where the offset depends on the interface's make-up, and all were calculated on (110). Barriers for electrons missed by 0.34 on average, their changes were no better than predicting none, and the gaps weren't scored.", "properties": {"barrier for holes": {"bar": "missed, with values 0.38 eV off on average against a bar of 0.34, though its error in a change is 0.17 where predicting no change has 0.49", "least_change_taken_as_resolved": "0.65 eV"}}, "failed": {"barrier for electrons": "an error in a change of 0.34 eV, against a bar of 0.17 and 0.33 for predicting no change"}}, "limits": "The atoms are at rest and the interfaces abrupt. Each layer is taken as coherent and uniform, whether or not it could be grown so. This method's gaps are mostly too small, by up to about 0.3 eV in cubic III–V compounds, 0.5 in cubic II–VI ones and 0.9 in ZnO, so it can close a narrow gap that is really open. Real interfaces between families mix and dope each other, which is left out. Against the centre of the top levels in cells of 256 atoms, in r²SCAN without spin–orbit coupling, an alloy's valence edge was mostly within 0.04 eV, but up to 0.12 too low in alloys of very unlike anions, whose highest, partly localised level lay up to 0.18 above it. The small cell also mixes the valleys, so the conduction edge can lie 0.3 eV or more above the cell's lowest level, and is then uncertain by about 0.1. The check against measurements was made without the lower weight of high levels or the parents' splitting of the valleys, so it doesn't test those steps.", "definition": "A barrier is the step in energy that a carrier meets in passing from the first layer into the second, as the mean of the superlattice's two interfaces. For electrons it is the second layer's conduction edge less the first's, and for holes the first layer's valence edge less the second's.", "barriers_eV": {"HSE06": {"electrons": 0.292, "holes": 0.296}, "HSE06 with spin–orbit coupling": {"electrons": 0.292, "holes": 0.276}}, "alignment_as_calculated": "of type I, with both carriers in the first layer, though its smaller barrier is near enough to zero for the method's error to change the type", "first_layer": {"material": "Ge", "cell": "four atoms", "unstrained_a_by_Vegards_law_A": 5.65, "mean_strain_in_plane_percent": 0.02, "strain_along_growth_axis_percent": 0.04, "mean_tensile_stress_in_plane_GPa": -0.0, "mean_bond_lengths_A": {"Ge–Ge": 2.447}, "band_gap_eV": {"HSE06": 0.806, "HSE06 with spin–orbit coupling": 0.711}, "HSE06_valleys_above_conduction_edge_eV": {"L": [0.0, 0.0, -0.0, -0.0], "Γ": [0.08], "Δ": [0.24, 0.24, 0.24], "X": [0.44, 0.44, 0.44]}, "r2SCAN_splitting_of_top_two_valence_bands_eV": 0.002, "structure_before_relaxing": {"cell_A": [[3.996, 0.0, 0.0], [0.0, 5.651, 0.0], [0.0, 0.0, 3.995]], "symbols": ["Ge", "Ge", "Ge", "Ge"], "positions_A": [[0.0, 0.0, 0.999], [0.0, 1.413, 2.996], [1.998, 2.826, 2.996], [1.998, 4.238, 0.999]]}, "structure_after_relaxing": {"cell_A": [[3.996, 0.0, 0.0], [0.0, 5.651, 0.0], [0.0, 0.0, 3.997]], "symbols": ["Ge", "Ge", "Ge", "Ge"], "positions_A": [[0.0, 0.0, 0.999], [-0.0, 1.413, 2.998], [1.998, 2.826, 2.998], [1.998, 4.238, 0.999]]}}, "second_layer": {"material": "GaP0.5625Sb0.4375", "cell": "one special quasirandom structure of 32 atoms", "unstrained_a_by_Vegards_law_A": 5.73, "mean_strain_in_plane_percent": -1.38, "strain_along_growth_axis_percent": 0.77, "mean_tensile_stress_in_plane_GPa": -2.0, "mean_bond_lengths_A": {"Ga–P": 2.377, "Ga–Sb": 2.59}, "band_gap_eV": {"HSE06": 1.395, "HSE06 with spin–orbit coupling": 1.279}, "HSE06_valleys_above_conduction_edge_eV": {"L": [0.24, 0.24, 0.0, 0.0], "Δ": [0.15, 0.15, 0.01], "X": [0.22, 0.22, 0.06], "Γ": [0.17]}, "splitting_of_top_two_valence_bands_from_its_parents_under_this_strain_eV": 0.1, "small_cells_own_highest_level_above_the_valence_edge_eV": 0.145, "structure_before_relaxing": {"cell_A": [[7.992, 0.0, 0.0], [0.0, 11.302, 0.0], [0.0, 0.0, 8.171]], "symbols": ["Ga", "P", "Ga", "P", "Ga", "Sb", "Ga", "P", "Ga", "P", "Ga", "P", "Ga", "Sb", "Ga", "Sb", "Ga", "P", "Ga", "P", "Ga", "P", "Ga", "Sb", "Ga", "P", "Ga", "Sb", "Ga", "Sb", "Ga", "Sb"], "positions_A": [[0.0, 0.0, 1.021], [0.0, 1.413, 3.064], [1.998, 2.826, 3.064], [1.998, 4.238, 1.021], [0.0, 0.0, 5.107], [0.0, 1.413, 7.15], [1.998, 2.826, 7.15], [1.998, 4.238, 5.107], [0.0, 5.651, 1.021], [0.0, 7.064, 3.064], [1.998, 8.476, 3.064], [1.998, 9.889, 1.021], [0.0, 5.651, 5.107], [0.0, 7.064, 7.15], [1.998, 8.476, 7.15], [1.998, 9.889, 5.107], [3.996, 0.0, 1.021], [3.996, 1.413, 3.064], [5.994, 2.826, 3.064], [5.994, 4.238, 1.021], [3.996, 0.0, 5.107], [3.996, 1.413, 7.15], [5.994, 2.826, 7.15], [5.994, 4.238, 5.107], [3.996, 5.651, 1.021], [3.996, 7.064, 3.064], [5.994, 8.476, 3.064], [5.994, 9.889, 1.021], [3.996, 5.651, 5.107], [3.996, 7.064, 7.15], [5.994, 8.476, 7.15], [5.994, 9.889, 5.107]]}, "structure_after_relaxing": {"cell_A": [[7.992, 0.0, 0.0], [0.0, 11.302, 0.0], [0.0, 0.0, 8.166]], "symbols": ["Ga", "P", "Ga", "P", "Ga", "Sb", "Ga", "P", "Ga", "P", "Ga", "P", "Ga", "Sb", "Ga", "Sb", "Ga", "P", "Ga", "P", "Ga", "P", "Ga", "Sb", "Ga", "P", "Ga", "Sb", "Ga", "Sb", "Ga", "Sb"], "positions_A": [[0.158, 0.007, 1.186], [0.046, 1.497, 2.997], [2.012, 2.845, 3.045], [2.018, 4.188, 1.075], [0.0, 0.167, 4.915], [0.022, 1.45, 7.181], [2.099, 2.993, 7.146], [2.027, 4.186, 5.033], [0.007, 5.478, 1.142], [0.051, 6.963, 3.005], [2.023, 8.363, 2.926], [2.035, 9.928, 1.129], [0.169, 5.621, 4.958], [0.063, 6.983, 7.178], [1.999, 8.664, 7.335], [2.018, 9.91, 5.055], [3.859, 0.128, 1.064], [3.955, 1.485, 3.028], [5.987, 2.71, 2.931], [5.968, 4.19, 1.107], [3.98, 0.278, 5.092], [3.935, 1.493, 7.202], [5.852, 2.864, 7.325], [5.98, 4.197, 5.069], [3.986, 5.507, 1.164], [3.948, 6.967, 3.003], [5.976, 8.2, 3.039], [5.979, 9.907, 1.088], [3.84, 5.654, 4.939], [3.944, 6.99, 7.178], [6.004, 8.497, 7.124], [5.961, 9.917, 5.0]]}}, "superlattice_before_relaxing": {"cell_A": [[7.992, 0.0, 0.0], [0.0, 11.302, 0.0], [0.0, 0.0, 32.32]], "symbols": ["Ge", "Ge", "Ge", "Ge", "Ge", "Ge", "Ge", "Ge", "Ge", "Ge", "Ge", "Ge", "Ge", "Ge", "Ge", "Ge", "Ge", "Ge", "Ge", "Ge", "Ge", "Ge", "Ge", "Ge", "Ge", "Ge", "Ge", "Ge", "Ge", "Ge", "Ge", "Ge", "Ge", "Ge", "Ge", "Ge", "Ge", "Ge", "Ge", "Ge", "Ge", "Ge", "Ge", "Ge", "Ge", "Ge", "Ge", "Ge", "Ge", "Ge", "Ge", "Ge", "Ge", "Ge", "Ge", "Ge", "Ge", "Ge", "Ge", "Ge", "Ge", "Ge", "Ge", "Ge", "Ga", "P", "Ga", "P", "Ga", "Sb", "Ga", "P", "Ga", "P", "Ga", "P", "Ga", "Sb", "Ga", "Sb", "Ga", "P", "Ga", "P", "Ga", "P", "Ga", "Sb", "Ga", "P", "Ga", "Sb", "Ga", "Sb", "Ga", "Sb", "Ga", "P", "Ga", "P", "Ga", "Sb", "Ga", "P", "Ga", "P", "Ga", "P", "Ga", "Sb", "Ga", "Sb", "Ga", "P", "Ga", "P", "Ga", "P", "Ga", "Sb", "Ga", "P", "Ga", "Sb", "Ga", "Sb", "Ga", "Sb"], "positions_A": [[0.0, 0.0, 0.999], [0.0, 1.413, 2.998], [1.998, 2.826, 2.998], [1.998, 4.238, 0.999], [0.0, 0.0, 4.996], [0.0, 1.413, 6.994], [1.998, 2.826, 6.994], [1.998, 4.238, 4.996], [0.0, 0.0, 8.993], [0.0, 1.413, 10.991], [1.998, 2.826, 10.991], [1.998, 4.238, 8.993], [0.0, 0.0, 12.99], [0.0, 1.413, 14.988], [1.998, 2.826, 14.988], [1.998, 4.238, 12.99], [0.0, 5.651, 0.999], [0.0, 7.064, 2.998], [1.998, 8.477, 2.998], [1.998, 9.889, 0.999], [0.0, 5.651, 4.996], [0.0, 7.064, 6.994], [1.998, 8.477, 6.994], [1.998, 9.889, 4.996], [0.0, 5.651, 8.993], [0.0, 7.064, 10.991], [1.998, 8.477, 10.991], [1.998, 9.889, 8.993], [0.0, 5.651, 12.99], [0.0, 7.064, 14.988], [1.998, 8.477, 14.988], [1.998, 9.889, 12.99], [3.996, 0.0, 0.999], [3.996, 1.413, 2.998], [5.994, 2.826, 2.998], [5.994, 4.238, 0.999], [3.996, 0.0, 4.996], [3.996, 1.413, 6.994], [5.994, 2.826, 6.994], [5.994, 4.238, 4.996], [3.996, 0.0, 8.993], [3.996, 1.413, 10.991], [5.994, 2.826, 10.991], [5.994, 4.238, 8.993], [3.996, 0.0, 12.99], [3.996, 1.413, 14.988], [5.994, 2.826, 14.988], [5.994, 4.238, 12.99], [3.996, 5.651, 0.999], [3.996, 7.064, 2.998], [5.994, 8.477, 2.998], [5.994, 9.889, 0.999], [3.996, 5.651, 4.996], [3.996, 7.064, 6.994], [5.994, 8.477, 6.994], [5.994, 9.889, 4.996], [3.996, 5.651, 8.993], [3.996, 7.064, 10.991], [5.994, 8.477, 10.991], [5.994, 9.889, 8.993], [3.996, 5.651, 12.99], [3.996, 7.064, 14.988], [5.994, 8.477, 14.988], [5.994, 9.889, 12.99], [0.158, 0.007, 17.173], [0.046, 1.497, 18.985], [2.012, 2.845, 19.032], [2.018, 4.188, 17.062], [0.0, 0.167, 20.903], [0.022, 1.45, 23.168], [2.099, 2.993, 23.134], [2.027, 4.186, 21.02], [0.007, 5.478, 17.129], [0.051, 6.963, 18.992], [2.023, 8.363, 18.913], [2.035, 9.928, 17.117], [0.169, 5.621, 20.945], [0.063, 6.983, 23.166], [1.999, 8.664, 23.322], [2.018, 9.91, 21.042], [3.859, 0.128, 17.051], [3.955, 1.485, 19.016], [5.987, 2.71, 18.919], [5.968, 4.19, 17.094], [3.98, 0.278, 21.08], [3.935, 1.493, 23.19], [5.852, 2.864, 23.312], [5.98, 4.197, 21.056], [3.986, 5.507, 17.151], [3.948, 6.967, 18.99], [5.976, 8.2, 19.027], [5.979, 9.907, 17.076], [3.84, 5.654, 20.926], [3.944, 6.99, 23.166], [6.004, 8.497, 23.111], [5.961, 9.917, 20.987], [0.158, 0.007, 25.34], [0.046, 1.497, 27.151], [2.012, 2.845, 27.198], [2.018, 4.188, 25.228], [0.0, 0.167, 29.069], [0.022, 1.45, 31.334], [2.099, 2.993, 31.3], [2.027, 4.186, 29.186], [0.007, 5.478, 25.295], [0.051, 6.963, 27.158], [2.023, 8.363, 27.079], [2.035, 9.928, 25.283], [0.169, 5.621, 29.111], [0.063, 6.983, 31.332], [1.999, 8.664, 31.488], [2.018, 9.91, 29.209], [3.859, 0.128, 25.217], [3.955, 1.485, 27.182], [5.987, 2.71, 27.085], [5.968, 4.19, 25.26], [3.98, 0.278, 29.246], [3.935, 1.493, 31.356], [5.852, 2.864, 31.478], [5.98, 4.197, 29.223], [3.986, 5.507, 25.317], [3.948, 6.967, 27.156], [5.976, 8.2, 27.193], [5.979, 9.907, 25.242], [3.84, 5.654, 29.092], [3.944, 6.99, 31.332], [6.004, 8.497, 31.277], [5.961, 9.917, 29.153]]}, "superlattice_after_relaxing": {"cell_A": [[7.992, 0.0, 0.0], [0.0, 11.302, 0.0], [0.0, 0.0, 32.32]], "symbols": ["Ge", "Ge", "Ge", "Ge", "Ge", "Ge", "Ge", "Ge", "Ge", "Ge", "Ge", "Ge", "Ge", "Ge", "Ge", "Ge", "Ge", "Ge", "Ge", "Ge", "Ge", "Ge", "Ge", "Ge", "Ge", "Ge", "Ge", "Ge", "Ge", "Ge", "Ge", "Ge", "Ge", "Ge", "Ge", "Ge", "Ge", "Ge", "Ge", "Ge", "Ge", "Ge", "Ge", "Ge", "Ge", "Ge", "Ge", "Ge", "Ge", "Ge", "Ge", "Ge", "Ge", "Ge", "Ge", "Ge", "Ge", "Ge", "Ge", "Ge", "Ge", "Ge", "Ge", "Ge", "Ga", "P", "Ga", "P", "Ga", "Sb", "Ga", "P", "Ga", "P", "Ga", "P", "Ga", "Sb", "Ga", "Sb", "Ga", "P", "Ga", "P", "Ga", "P", "Ga", "Sb", "Ga", "P", "Ga", "Sb", "Ga", "Sb", "Ga", "Sb", "Ga", "P", "Ga", "P", "Ga", "Sb", "Ga", "P", "Ga", "P", "Ga", "P", "Ga", "Sb", "Ga", "Sb", "Ga", "P", "Ga", "P", "Ga", "P", "Ga", "Sb", "Ga", "P", "Ga", "Sb", "Ga", "Sb", "Ga", "Sb"], "positions_A": [[-0.003, 0.017, 1.138], [-0.01, 1.496, 3.075], [1.994, 2.887, 3.034], [2.025, 4.23, 0.994], [-0.004, 0.07, 5.061], [-0.001, 1.492, 7.05], [1.993, 2.909, 7.036], [1.989, 4.32, 5.027], [-0.002, 0.075, 9.044], [-0.004, 1.475, 11.047], [1.998, 2.878, 11.055], [1.998, 4.303, 9.055], [0.002, 0.086, 13.058], [0.027, 1.45, 15.091], [1.998, 2.896, 15.045], [2.0, 4.312, 13.039], [-0.0, 5.584, 1.114], [-0.01, 7.15, 3.01], [2.003, 8.564, 3.054], [2.015, 9.985, 1.066], [-0.003, 5.747, 5.031], [-0.0, 7.135, 7.046], [1.995, 8.549, 7.069], [1.988, 9.953, 5.066], [-0.001, 5.719, 9.045], [-0.003, 7.14, 11.038], [1.999, 8.553, 11.068], [1.997, 9.966, 9.065], [0.012, 5.723, 13.032], [0.018, 7.046, 15.079], [2.001, 8.51, 15.049], [1.999, 9.97, 13.073], [3.983, 0.129, 0.965], [3.997, 1.5, 3.017], [5.988, 2.901, 3.094], [5.958, 4.233, 1.064], [3.991, 0.057, 5.013], [3.99, 1.49, 7.017], [5.991, 2.904, 7.063], [5.994, 4.327, 5.073], [3.994, 0.079, 9.031], [4.0, 1.473, 11.051], [5.994, 2.894, 11.074], [5.99, 4.306, 9.071], [3.996, 0.087, 13.078], [3.971, 1.45, 15.129], [5.996, 2.852, 15.063], [5.995, 4.311, 13.075], [3.987, 5.645, 1.171], [3.993, 7.158, 3.075], [5.977, 8.578, 3.035], [5.965, 9.972, 1.023], [3.99, 5.729, 5.059], [3.989, 7.133, 7.057], [5.99, 8.543, 7.041], [5.995, 9.955, 5.05], [3.993, 5.721, 9.052], [3.999, 7.14, 11.039], [5.992, 8.562, 11.015], [5.991, 9.967, 9.022], [3.986, 5.722, 13.027], [3.983, 7.046, 15.068], [5.996, 8.414, 14.888], [5.995, 9.966, 13.011], [0.157, -0.003, 17.039], [0.05, 1.424, 18.914], [2.009, 2.789, 18.988], [1.998, 4.19, 17.039], [0.004, 0.101, 20.835], [0.027, 1.37, 23.11], [2.104, 2.911, 23.09], [2.032, 4.107, 20.984], [0.004, 5.543, 17.02], [0.054, 6.883, 18.983], [2.011, 8.281, 18.863], [2.001, 9.808, 17.035], [0.173, 5.532, 20.912], [0.064, 6.917, 23.115], [2.001, 8.596, 23.249], [2.029, 9.854, 20.972], [3.85, -0.005, 17.103], [3.954, 1.413, 19.007], [5.99, 2.65, 18.834], [5.997, 4.176, 17.014], [3.985, 0.231, 21.065], [3.943, 1.423, 23.164], [5.861, 2.788, 23.249], [5.981, 4.119, 20.988], [3.996, 5.529, 16.991], [3.945, 6.882, 18.931], [5.984, 8.102, 18.997], [6.001, 9.822, 17.06], [3.843, 5.576, 20.87], [3.948, 6.924, 23.105], [6.008, 8.433, 23.061], [5.957, 9.859, 20.933], [0.161, -0.07, 25.283], [0.049, 1.424, 27.093], [2.013, 2.779, 27.126], [2.02, 4.124, 25.166], [-0.001, 0.076, 29.001], [0.005, 1.421, 31.244], [2.121, 2.937, 31.223], [2.027, 4.115, 29.114], [0.009, 5.411, 25.241], [0.056, 6.888, 27.106], [2.026, 8.288, 27.004], [2.039, 9.852, 25.211], [0.16, 5.544, 29.058], [0.029, 6.993, 31.242], [1.993, 8.621, 31.417], [2.022, 9.83, 29.119], [3.867, 0.049, 25.169], [3.958, 1.416, 27.115], [5.99, 2.637, 27.003], [5.974, 4.123, 25.187], [3.993, 0.182, 29.153], [3.962, 1.425, 31.233], [5.836, 2.832, 31.403], [5.983, 4.119, 29.134], [3.991, 5.44, 25.258], [3.95, 6.892, 27.106], [5.981, 8.12, 27.171], [5.983, 9.827, 25.211], [3.852, 5.573, 29.043], [3.968, 7.001, 31.256], [5.999, 8.564, 31.398], [5.968, 9.823, 29.148]]}, "run_times": ["r²SCAN+rVV10 relaxation of a strained layer in VASP, 2 runs (4 to 32 atoms): 121 to 3,779 s each on 16 vCPUs (AMD EPYC, Intel Xeon).", "r²SCAN and HSE06 levels of a strained layer in VASP, 2 runs (4 to 32 atoms): 413 to 3,078 s each on 16 vCPUs (AMD EPYC, Intel Xeon).", "r²SCAN levels of a strained layer, without and with spin–orbit coupling, in VASP, 2 runs (4 to 32 atoms): 45 to 752 s each on 16 vCPUs (AMD EPYC, Intel Xeon).", "r²SCAN relaxation of the superlattice in VASP (128 atoms): 3,158 s on 60 vCPUs (Intel Xeon)."]}